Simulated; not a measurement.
{"formula": "Cs3Np2OCl10", "space_group": "I4/mmm", "property": "magnetic ground state among collinear orders", "method": {"name": "r²SCAN+rVV10", "program": "dft", "known_error": "On compounds of Ce, Yb and the actinides in our tests, it told rightly whether a magnet has a net moment or is an antiferromagnet in 29 of 41, and gave moments to 30 of 43 that have no magnetic order."}, "notes": ["The moments are spins alone, and a site's is that within a sphere whose radius is about 0.4 of its atom's shortest bond.", "A label such as Cl1 counts that element's sites, in the structure's order.", "The values with spin–orbit coupling rest on a further run, with no atom moved and the spins started along c. All the others leave it out. A small change in an actinide's spin doesn't show that the coupling matters little.", "A partly filled 5f shell has several states in r²SCAN, and a calculation can end in one that is up to 0.1 eV per atom above the lowest, with another gap and another ranking of the magnetic orders.", "The moments on neptunium are the spins alone, without the orbital moment, which opposes the spin and is usually as large or larger. The real moments on neptunium, and their order, may be quite different, or they may vanish.", "r²SCAN puts the filled 5f levels of neptunium too high and the empty ones too low, so the real gap may be much wider than r²SCAN's, as it was by 1.5 to 2 eV in our tests of three dioxides."], "caution": "Some of these results are doubtful; see the notes after them.", "structure": {"cell": {"a": 7.593, "c": 18.381}, "sites": [["Cs", "2a", 0, 0, 0], ["Cs", "4d", 0, 0.5, 0.25], ["Np", "4e", 0, 0, 0.3893], ["O", "2b", 0, 0, 0.5], ["Cl", "4e", 0, 0, 0.2489], ["Cl", "16m", 0.2413, 0.2413, 0.3835]], "relaxed_in": "r²SCAN+rVV10", "starting_structure": "a guess, made by putting other elements into another crystal's structure, and relaxing or resizing it with learned potentials"}, "values": {"magnetic_order": "antiferromagnetic", "kind_of_order_is_decided_in_this_method": true, "net_moment_μB_per_formula_unit": 0.0, "site_moments_μB": {"Np": [2.15, -2.15], "O": [0.13, -0.13], "Cl1": [0.04, -0.04]}, "with_spin_orbit": {"sizes_of_spin_moments_μB": {"Np": 2.0}}, "without_it_on_the_same_k_points": {"sizes_of_spin_moments_μB": {"Np": 2.15}}, "list_of_orders_from_another_structure_or_filling": [{"order": "the ground state's order (spins opposed in none of the Np–Np pairs at 4.07 Å and half at 7.42 Å)", "energy_meV_per_magnetic_atom": -401}, {"order": "spins opposed in all of the Np–Np pairs at 4.07 Å and all at 7.42 Å", "energy_meV_per_magnetic_atom": -14.5}, {"order": "spins opposed in all of the Np–Np pairs at 4.07 Å and none at 7.42 Å", "energy_meV_per_magnetic_atom": -3.2}, {"order": "spins opposed in all of the Np–Np pairs at 4.07 Å and half at 7.42 Å", "energy_meV_per_magnetic_atom": -0.4}, {"order": "parallel spins", "energy_meV_per_magnetic_atom": 0}]}, "ground_state": {"method": "r²SCAN+rVV10", "program": "dft", "energy_above_hull_meV_per_atom": 33}, "notes_on_the_results": {"notes": ["By their coarse meshes of k-points, the list's energies can be several meV off.", "The runs in the list of orders had another structure, spin state or filling of the orbitals than the ground state, so their energies don't measure the coupling of its spins.", "Spins are parallel out to 4.07 Å, and opposed in half of the Np–Np pairs at 7.42 Å and in half at 7.59 Å. The spins form (101) layers 1.6 to 5.5 Å apart, two up and two down. The pairs that O bridges at over 140° are Np–O–Np at 4.07 Å (180°), all parallel.", "This is the lowest state found from 19 collinear starts. The list's distances and energies, per Np, are from rougher runs with fewer k-points, on one structure close to the final one. With the two compared states relaxed and with the full k-points, this state lies 2.1 meV per Np below parallel spins. The list leaves out further states, from −246 up. In the list, the states at −14.5, −3.2, −0.4 and 0 are metals.", "Parallel spins gain 41 meV per Np on leaving the crystal's symmetry, under which the electrons share a degenerate level's orbitals equally. That comes from filling some of those orbitals rather than others, together with the distortion, and mostly from the filling if the atoms hardly move. The comparison of the orders allows for it.", "Spin–orbit coupling, which the search of orders leaves out, splits an f shell's levels by itself, so the real crystal may gain nothing by distorting.", "A distortion to a lower symmetry strains the crystal by up to 0.5% and shifts atoms by up to 0.05 Å, which is averaged out in the structure that is given.", "The ground state's band edges weren't searched for again with spin–orbit coupling, so its gap with that may be too wide."]}}